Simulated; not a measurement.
{"material": "amorphous Ga₀.₆Y₀.₄O₁.₂₉N₀.₁₄ on 4H-SiC", "family": "amorphous insulators on GaN and silicon carbide", "design": {"channel": "4H-SiC", "host": "Ga", "guest": "Y", "share": 0.4, "nitrogen": 0.1}, "what": "one periodic stack of amorphous Ga₀.₆Y₀.₄O₁.₂₉N₀.₁₄ and 4H-SiC(0001), with two interfaces", "formula": "Ga27Y18C120H24N7O69Si120", "method": "Quenched from the melt with the learned potential PET-MAD, and partly relaxed in r²SCAN with the channel's inner planes held. The barriers use this stack's line-up, HSE06 edges for the channel, and dielectric-dependent PBE0 edges for the vibrating glass. The channel is two mirrored halves, whose backs are capped with hydrogen and face each other across a gap.", "check_against_measurements": {"summary": "Barriers for holes were compared with 18 photoemission values from three groups, mostly of simple oxides on GaN. A change of insulator within one group's values was 0.63 eV off, against 1.03 eV for predicting no change, but among the metal oxides alone it was hardly better than predicting no change. Barriers for electrons failed the same check (1.6 eV off, no better than no change), and oxynitrides, the interface's own dipole and the other properties are unchecked.", "properties": {"barrier for holes": {"bar": "missed, with an error in a change of 0.63 eV, where 0.5 was allowed and predicting no change gives 1.03", "least_change_taken_as_resolved": "0.65 eV"}}, "failed": {"barrier for electrons": "an error in a change of 1.63 eV, against a bar of 0.50 and 1.60 for predicting no change"}}, "known_limit": "Against 12 measured cases on GaN and SiC, ten of this method's conduction edges were within about 0.8 eV, as often high as low. MgO's was about 3 eV too low, and that of an oxide of Al and Ti 1.5 eV too high. So a change in the barrier for electrons between insulators was no better than predicting none.", "caveats": ["By our own rule, a cell is partly crystallised if its cations' strongest Bragg peak is over half a perfect crystal's. Glassy ones have 0.15 to 0.4 of it, and some lie between.", "The hybrid's gaps of these glasses can miss those of real films by about 2 eV either way. Silica's is 9.9 eV against a measured 8.9 (Afanas'ev and Stesmans, 2000), and MgO's barriers on GaN are 2.3 eV for holes and 0.1 for electrons, against a measured 1.2 and 2.8 (Supardan and colleagues, 2019)."], "quench_ps": 13.8, "partly_crystallised": false, "strongest_bragg_peak_of_the_cations": 0.216, "barriers_ev": {"electrons": 0.015, "holes": 1.66}, "r2scan_gap_at_one_k_point_ev": 2.555, "largest_force_left_ev_angstrom": 0.057, "structure_from_learned_potential": {"lattice_angstrom": [[9.228, 5.328, 0.0], [-9.228, 5.328, 0.0], [0.0, 0.0, 45.796]], "sites_fractional": [["Si", 0.997, 0.5015, 0.5979], ["Si", 0.1639, 0.8382, 0.5996], ["Si", 0.9938, 0.9982, 0.5992], ["Si", 0.1651, 0.3365, 0.5979], ["Si", 0.3323, 0.6713, 0.5981], ["Si", 0.3306, 0.1687, 0.5978], ["Si", 0.5008, 0.5057, 0.5972], ["Si", 0.6664, 0.8373, 0.5984], ["Si", 0.4985, 0.0066, 0.5989], ["Si", 0.6663, 0.3351, 0.5965], ["Si", 0.8317, 0.6655, 0.5987], ["Si", 0.8273, 0.1648, 0.6002], ["C", 0.1647, 0.6698, 0.5854], ["C", 0.3299, 0.0024, 0.5846], ["C", 0.163, 0.1681, 0.5851], ["C", 0.3324, 0.5034, 0.5845], ["C", 0.4987, 0.8368, 0.585], ["C", 0.4981, 0.3366, 0.5848], ["C", 0.6665, 0.6698, 0.5848], ["C", 0.831, 0.0022, 0.5849], ["C", 0.6656, 0.1683, 0.5842], ["C", 0.833, 0.5012, 0.5837], ["C", 0.9976, 0.8338, 0.5852], ["C", 0.997, 0.3334, 0.5858], ["Si", 0.1663, 0.6676, 0.5437], ["Si", 0.3325, 0.0002, 0.5435], ["Si", 0.1657, 0.1666, 0.5436], ["Si", 0.3333, 0.5007, 0.5432], ["Si", 0.4998, 0.8341, 0.5437], ["Si", 0.4995, 0.3338, 0.5432], ["Si", 0.6667, 0.6673, 0.5434], ["Si", 0.8327, 0.0004, 0.5437], ["Si", 0.6666, 0.1664, 0.5434], ["Si", 0.8337, 0.5003, 0.543], ["Si", 0.9998, 0.8334, 0.5438], ["Si", 0.999, 0.3328, 0.5438], ["C", 0.1667, 0.5, 0.5298], ["C", 0.3333, 0.8333, 0.5298], ["C", 0.1667, 1.0, 0.5298], ["C", 0.3333, 0.3333, 0.5298], ["C", 0.5, 0.6667, 0.5298], ["C", 0.5, 0.1667, 0.5298], ["C", 0.6667, 0.5, 0.5298], ["C", 0.8333, 0.8333, 0.5298], ["C", 0.6667, 1.0, 0.5298], ["C", 0.8333, 0.3333, 0.5298], ["C", 0.0, 0.6667, 0.5298], ["C", 0.0, 0.1667, 0.5298], ["Si", 0.1667, 0.5, 0.4884], ["Si", 0.3333, 0.8333, 0.4884], ["Si", 0.1667, 1.0, 0.4884], ["Si", 0.3333, 0.3333, 0.4884], ["Si", 0.5, 0.6667, 0.4884], ["Si", 0.5, 0.1667, 0.4884], ["Si", 0.6667, 0.5, 0.4884], ["Si", 0.8333, 0.8333, 0.4884], ["Si", 0.6667, 1.0, 0.4884], ["Si", 0.8333, 0.3333, 0.4884], ["Si", 0.0, 0.6667, 0.4884], ["Si", 0.0, 0.1667, 0.4884], ["C", 0.1667, 0.6667, 0.4747], ["C", 0.3333, 0.0, 0.4747], ["C", 0.1667, 0.1667, 0.4747], ["C", 0.3333, 0.5, 0.4747], ["C", 0.5, 0.8333, 0.4747], ["C", 0.5, 0.3333, 0.4747], ["C", 0.6667, 0.6667, 0.4747], ["C", 0.8333, 0.0, 0.4747], ["C", 0.6667, 0.1667, 0.4747], ["C", 0.8333, 0.5, 0.4747], ["C", 0.0, 0.8333, 0.4747], ["C", 0.0, 0.3333, 0.4747], ["Si", 0.1667, 0.6667, 0.4334], ["Si", 0.3333, 0.0, 0.4334], ["Si", 0.1667, 0.1667, 0.4334], ["Si", 0.3333, 0.5, 0.4334], ["Si", 0.5, 0.8333, 0.4334], ["Si", 0.5, 0.3333, 0.4334], ["Si", 0.6667, 0.6667, 0.4334], ["Si", 0.8333, 0.0, 0.4334], ["Si", 0.6667, 0.1667, 0.4334], ["Si", 0.8333, 0.5, 0.4334], ["Si", 0.0, 0.8333, 0.4334], ["Si", 0.0, 0.3333, 0.4334], ["C", 1.0, 0.5, 0.4198], ["C", 0.1667, 0.8333, 0.4198], ["C", 0.0, 0.0, 0.4198], ["C", 0.1667, 0.3333, 0.4198], ["C", 0.3333, 0.6667, 0.4198], ["C", 0.3333, 0.1667, 0.4198], ["C", 0.5, 0.5, 0.4198], ["C", 0.6667, 0.8333, 0.4198], ["C", 0.5, 1.0, 0.4198], ["C", 0.6667, 0.3333, 0.4198], ["C", 0.8333, 0.6667, 0.4198], ["C", 0.8333, 0.1667, 0.4198], ["Si", 1.0, 0.5, 0.3785], ["Si", 0.1667, 0.8333, 0.3785], ["Si", 0.0, 0.0, 0.3785], ["Si", 0.1667, 0.3333, 0.3785], ["Si", 0.3333, 0.6667, 0.3785], ["Si", 0.3333, 0.1667, 0.3785], ["Si", 0.5, 0.5, 0.3785], ["Si", 0.6667, 0.8333, 0.3785], ["Si", 0.5, 1.0, 0.3785], ["Si", 0.6667, 0.3333, 0.3785], ["Si", 0.8333, 0.6667, 0.3785], ["Si", 0.8333, 0.1667, 0.3785], ["C", 0.1667, 0.6667, 0.3647], ["C", 0.3333, 0.0, 0.3647], ["C", 0.1667, 0.1667, 0.3647], ["C", 0.3333, 0.5, 0.3647], ["C", 0.5, 0.8333, 0.3647], ["C", 0.5, 0.3333, 0.3647], ["C", 0.6667, 0.6667, 0.3647], ["C", 0.8333, 0.0, 0.3647], ["C", 0.6667, 0.1667, 0.3647], ["C", 0.8333, 0.5, 0.3647], ["C", 0.0, 0.8333, 0.3647], ["C", 0.0, 0.3333, 0.3647], ["H", 0.1667, 0.6667, 0.3413], ["H", 0.3333, 0.0, 0.3413], ["H", 0.1667, 0.1667, 0.3413], ["H", 0.3333, 0.5, 0.3413], ["H", 0.5, 0.8333, 0.3413], ["H", 0.5, 0.3333, 0.3413], ["H", 0.6667, 0.6667, 0.3413], ["H", 0.8333, 0.0, 0.3413], ["H", 0.6667, 0.1667, 0.3413], ["H", 0.8333, 0.5, 0.3413], ["H", 0.0, 0.8333, 0.3413], ["H", 0.0, 0.3333, 0.3413], ["Si", 0.006, 0.4999, 0.0004], ["Si", 0.1612, 0.8291, 0.9988], ["Si", 0.0027, 0.0002, 0.9991], ["Si", 0.1667, 0.3304, 0.0013], ["Si", 0.3322, 0.6661, 0.9979], ["Si", 0.335, 0.1742, 0.0013], ["Si", 0.5009, 0.5017, 0.0008], ["Si", 0.6653, 0.8341, 0.9987], ["Si", 0.498, 0.0017, 0.9967], ["Si", 0.6726, 0.3369, 0.9991], ["Si", 0.8284, 0.6643, 0.0033], ["Si", 0.8354, 0.1663, 0.9992], ["C", 0.1694, 0.6684, 0.0134], ["C", 0.3304, 0.0001, 0.0116], ["C", 0.1662, 0.1654, 0.0149], ["C", 0.3333, 0.501, 0.0133], ["C", 0.4982, 0.8343, 0.0117], ["C", 0.5053, 0.3371, 0.0138], ["C", 0.6634, 0.6687, 0.0146], ["C", 0.8338, 0.9992, 0.0125], ["C", 0.6668, 0.1662, 0.0125], ["C", 0.8377, 0.5003, 0.0141], ["C", 0.9989, 0.8325, 0.0136], ["C", 0.0001, 0.3316, 0.0138], ["Si", 0.1676, 0.6674, 0.0548], ["Si", 0.3329, 0.9996, 0.0541], ["Si", 0.1663, 0.1662, 0.0555], ["Si", 0.3335, 0.5007, 0.0548], ["Si", 0.4995, 0.8337, 0.054], ["Si", 0.5013, 0.3341, 0.0551], ["Si", 0.6655, 0.6673, 0.0555], ["Si", 0.8332, 0.9998, 0.0544], ["Si", 0.6664, 0.1662, 0.0542], ["Si", 0.8341, 0.4994, 0.0552], ["Si", 0.0005, 0.8338, 0.055], ["Si", 0.9995, 0.3327, 0.0551], ["C", 0.1667, 0.5, 0.0686], ["C", 0.3333, 0.8333, 0.0686], ["C", 0.1667, 1.0, 0.0686], ["C", 0.3333, 0.3333, 0.0686], ["C", 0.5, 0.6667, 0.0686], ["C", 0.5, 0.1667, 0.0686], ["C", 0.6667, 0.5, 0.0686], ["C", 0.8333, 0.8333, 0.0686], ["C", 0.6667, 1.0, 0.0686], ["C", 0.8333, 0.3333, 0.0686], ["C", 0.0, 0.6667, 0.0686], ["C", 0.0, 0.1667, 0.0686], ["Si", 0.1667, 0.5, 0.11], ["Si", 0.3333, 0.8333, 0.11], ["Si", 0.1667, 1.0, 0.11], ["Si", 0.3333, 0.3333, 0.11], ["Si", 0.5, 0.6667, 0.11], ["Si", 0.5, 0.1667, 0.11], ["Si", 0.6667, 0.5, 0.11], ["Si", 0.8333, 0.8333, 0.11], ["Si", 0.6667, 1.0, 0.11], ["Si", 0.8333, 0.3333, 0.11], ["Si", 0.0, 0.6667, 0.11], ["Si", 0.0, 0.1667, 0.11], ["C", 0.1667, 0.6667, 0.1237], ["C", 0.3333, 0.0, 0.1237], ["C", 0.1667, 0.1667, 0.1237], ["C", 0.3333, 0.5, 0.1237], ["C", 0.5, 0.8333, 0.1237], ["C", 0.5, 0.3333, 0.1237], ["C", 0.6667, 0.6667, 0.1237], ["C", 0.8333, 0.0, 0.1237], ["C", 0.6667, 0.1667, 0.1237], ["C", 0.8333, 0.5, 0.1237], ["C", 0.0, 0.8333, 0.1237], ["C", 0.0, 0.3333, 0.1237], ["Si", 0.1667, 0.6667, 0.165], ["Si", 0.3333, 0.0, 0.165], ["Si", 0.1667, 0.1667, 0.165], ["Si", 0.3333, 0.5, 0.165], ["Si", 0.5, 0.8333, 0.165], ["Si", 0.5, 0.3333, 0.165], ["Si", 0.6667, 0.6667, 0.165], ["Si", 0.8333, 0.0, 0.165], ["Si", 0.6667, 0.1667, 0.165], ["Si", 0.8333, 0.5, 0.165], ["Si", 0.0, 0.8333, 0.165], ["Si", 0.0, 0.3333, 0.165], ["C", 1.0, 0.5, 0.1786], ["C", 0.1667, 0.8333, 0.1786], ["C", 0.0, 0.0, 0.1786], ["C", 0.1667, 0.3333, 0.1786], ["C", 0.3333, 0.6667, 0.1786], ["C", 0.3333, 0.1667, 0.1786], ["C", 0.5, 0.5, 0.1786], ["C", 0.6667, 0.8333, 0.1786], ["C", 0.5, 1.0, 0.1786], ["C", 0.6667, 0.3333, 0.1786], ["C", 0.8333, 0.6667, 0.1786], ["C", 0.8333, 0.1667, 0.1786], ["Si", 1.0, 0.5, 0.2199], ["Si", 0.1667, 0.8333, 0.2199], ["Si", 0.0, 0.0, 0.2199], ["Si", 0.1667, 0.3333, 0.2199], ["Si", 0.3333, 0.6667, 0.2199], ["Si", 0.3333, 0.1667, 0.2199], ["Si", 0.5, 0.5, 0.2199], ["Si", 0.6667, 0.8333, 0.2199], ["Si", 0.5, 1.0, 0.2199], ["Si", 0.6667, 0.3333, 0.2199], ["Si", 0.8333, 0.6667, 0.2199], ["Si", 0.8333, 0.1667, 0.2199], ["C", 0.1667, 0.6667, 0.2337], ["C", 0.3333, 0.0, 0.2337], ["C", 0.1667, 0.1667, 0.2337], ["C", 0.3333, 0.5, 0.2337], ["C", 0.5, 0.8333, 0.2337], ["C", 0.5, 0.3333, 0.2337], ["C", 0.6667, 0.6667, 0.2337], ["C", 0.8333, 0.0, 0.2337], ["C", 0.6667, 0.1667, 0.2337], ["C", 0.8333, 0.5, 0.2337], ["C", 0.0, 0.8333, 0.2337], ["C", 0.0, 0.3333, 0.2337], ["H", 0.1667, 0.6667, 0.2571], ["H", 0.3333, 0.0, 0.2571], ["H", 0.1667, 0.1667, 0.2571], ["H", 0.3333, 0.5, 0.2571], ["H", 0.5, 0.8333, 0.2571], ["H", 0.5, 0.3333, 0.2571], ["H", 0.6667, 0.6667, 0.2571], ["H", 0.8333, 0.0, 0.2571], ["H", 0.6667, 0.1667, 0.2571], ["H", 0.8333, 0.5, 0.2571], ["H", 0.0, 0.8333, 0.2571], ["H", 0.0, 0.3333, 0.2571], ["Ga", 0.4777, 0.9863, 0.7123], ["Y", 0.8549, 0.5661, 0.7822], ["O", 0.7384, 0.4487, 0.8745], ["N", 0.6657, 0.3704, 0.8129], ["O", 0.4938, 0.512, 0.6348], ["O", 0.0159, 0.0069, 0.9636], ["O", 0.5045, 0.5059, 0.964], ["O", 0.1809, 0.3565, 0.6347], ["O", 0.1695, 0.3252, 0.9658], ["O", 0.055, 0.89, 0.7031], ["O", 0.3383, 0.2003, 0.9658], ["Ga", 0.1687, 0.5258, 0.935], ["O", 0.1403, 0.0291, 0.7552], ["Y", 0.114, 0.089, 0.7998], ["O", 0.1541, 0.2935, 0.7397], ["O", 0.6572, 0.821, 0.9624], ["Y", 0.366, 0.2882, 0.7373], ["O", 0.8112, 0.1548, 0.6358], ["O", 0.2042, 0.7795, 0.7522], ["O", 0.5534, 0.6621, 0.9122], ["O", 0.998, 0.4933, 0.9113], ["O", 0.5955, 0.846, 0.8087], ["Ga", 0.3434, 0.3469, 0.6513], ["O", 0.4009, 0.0944, 0.7269], ["O", 0.8274, 0.7242, 0.9161], ["Y", 0.0372, 0.3771, 0.7668], ["O", 0.2308, 0.4055, 0.9176], ["Ga", 0.6756, 0.1761, 0.9476], ["Y", 0.0709, 0.6963, 0.7125], ["N", 0.9201, 0.3334, 0.8527], ["Y", 0.7133, 0.991, 0.7676], ["Y", 0.1389, 0.0348, 0.6677], ["Ga", 0.1021, 0.3691, 0.8385], ["O", 0.1743, 0.8506, 0.636], ["O", 0.6491, 0.6245, 0.786], ["Ga", 0.7849, 0.2846, 0.8194], ["O", 0.263, 0.5563, 0.8352], ["O", 0.5617, 0.839, 0.8752], ["Ga", 0.1213, 0.3076, 0.7011], ["Y", 0.536, 0.2271, 0.8835], ["N", 0.1624, 0.501, 0.6948], ["N", 0.498, 0.0102, 0.9587], ["O", 0.0072, 0.1328, 0.6842], ["O", 0.1936, 0.3032, 0.8633], ["O", 0.0384, 0.7729, 0.8026], ["O", 0.8636, 0.0547, 0.8937], ["Ga", 0.2074, 0.1419, 0.8697], ["O", 0.9972, 0.4997, 0.8015], ["O", 0.3148, 0.8319, 0.692], ["O", 0.51, 0.8919, 0.7424], ["O", 0.6534, 0.1132, 0.8464], ["Y", 0.2105, 0.707, 0.802], ["O", 0.9846, 0.9895, 0.6342], ["Ga", 0.7406, 0.7902, 0.8098], ["O", 0.325, 0.1819, 0.634], ["Y", 0.7793, 0.9661, 0.6791], ["Y", 0.7563, 0.8189, 0.8839], ["O", 0.6728, 0.3374, 0.6321], ["O", 0.3799, 0.184, 0.8483], ["Y", 0.4853, 0.8304, 0.927], ["Y", 0.3699, 0.6656, 0.7266], ["O", 0.3617, 0.2886, 0.7868], ["O", 0.6908, 0.3429, 0.9632], ["O", 0.8574, 0.7128, 0.7443], ["Ga", 0.6556, 0.6055, 0.7447], ["O", 0.1436, 0.8168, 0.9621], ["Y", 0.3941, 0.5048, 0.7994], ["O", 0.2837, 0.673, 0.9025], ["O", 0.5538, 0.7308, 0.6905], ["O", 0.8783, 0.9489, 0.7893], ["N", 0.7966, 0.7207, 0.8423], ["O", 0.6283, 0.4194, 0.7364], ["O", 0.0242, 0.5067, 0.9647], ["O", 0.2661, 0.5761, 0.7718], ["O", 0.0776, 0.995, 0.8448], ["O", 0.6916, 0.1824, 0.9074], ["Ga", 0.6695, 0.6679, 0.9435], ["O", 0.8247, 0.6455, 0.6335], ["Ga", 0.3528, 0.3592, 0.9416], ["Y", 0.371, 0.5317, 0.878], ["O", 0.8379, 0.1676, 0.9625], ["Ga", 0.5372, 0.9123, 0.8411], ["Ga", 0.798, 0.1648, 0.8769], ["O", 0.3255, 0.6614, 0.9612], ["Ga", 0.9331, 0.4936, 0.8744], ["N", 0.4947, 0.018, 0.6356], ["Ga", 0.8222, 0.4951, 0.6545], ["Ga", 0.2839, 0.9743, 0.7578], ["Ga", 0.7748, 0.4252, 0.7146], ["Ga", 0.3422, 0.8548, 0.6521], ["O", 0.3416, 0.8468, 0.8401], ["O", 0.2984, 0.2864, 0.6882], ["O", 0.8666, 0.5884, 0.6898], ["Ga", 0.6577, 0.1662, 0.6554], ["O", 0.8029, 0.648, 0.9682], ["O", 0.4619, 0.5351, 0.7412], ["Y", 0.9487, 0.6368, 0.9375], ["O", 0.8076, 0.2081, 0.7844], ["O", 0.9952, 0.5005, 0.6347], ["O", 0.6353, 0.0479, 0.6889], ["Y", 0.0176, 0.1545, 0.9315], ["Ga", 0.1577, 0.5117, 0.6548], ["Ga", 0.6735, 0.5108, 0.842], ["O", 0.5017, 0.5115, 0.843], ["O", 0.7509, 0.3242, 0.6809], ["Ga", 0.5036, 0.6849, 0.6535], ["O", 0.8178, 0.9549, 0.7283], ["N", 0.3298, 0.6736, 0.6368], ["Ga", 0.463, 0.2205, 0.8099], ["O", 0.0603, 0.7006, 0.8668], ["O", 0.1127, 0.2917, 0.8033], ["O", 0.9245, 0.4826, 0.7416], ["O", 0.4246, 0.2959, 0.9114], ["O", 0.6641, 0.831, 0.6344], ["Ga", 0.2633, 0.7978, 0.8767], ["Y", 0.2736, 0.02, 0.9366], ["Ga", 0.9622, 0.9138, 0.7359], ["O", 0.3728, 0.0368, 0.7931], ["O", 0.3648, 0.9649, 0.899], ["O", 0.1423, 0.0703, 0.9068], ["Ga", 0.9994, 0.7978, 0.8405]]}, "structure_after_r2scan": {"lattice_angstrom": [[9.228, 5.328, 0.0], [-9.228, 5.328, 0.0], [0.0, 0.0, 45.796]], "sites_fractional": [["Si", 0.9982, 0.4996, 0.5981], ["Si", 0.1653, 0.8361, 0.5996], ["Si", 0.994, 0.9957, 0.5995], ["Si", 0.1663, 0.3339, 0.5978], ["Si", 0.3331, 0.6688, 0.598], ["Si", 0.3314, 0.1662, 0.5975], ["Si", 0.5018, 0.5033, 0.597], ["Si", 0.6674, 0.8354, 0.5983], ["Si", 0.5001, 0.0049, 0.5991], ["Si", 0.6672, 0.3331, 0.5969], ["Si", 0.8324, 0.6633, 0.5993], ["Si", 0.8295, 0.1634, 0.6], ["C", 0.1654, 0.6679, 0.5855], ["C", 0.3313, 0.0004, 0.5847], ["C", 0.1634, 0.1656, 0.5852], ["C", 0.3333, 0.5012, 0.5845], ["C", 0.4997, 0.8351, 0.5851], ["C", 0.4992, 0.3346, 0.5848], ["C", 0.6676, 0.6681, 0.5849], ["C", 0.8321, 0.0004, 0.5849], ["C", 0.6667, 0.1669, 0.5843], ["C", 0.8338, 0.4996, 0.584], ["C", 0.9983, 0.8319, 0.5855], ["C", 0.9986, 0.3322, 0.5858], ["Si", 0.1663, 0.6673, 0.5437], ["Si", 0.3327, 0.9998, 0.5436], ["Si", 0.1654, 0.166, 0.5436], ["Si", 0.3334, 0.5004, 0.5432], ["Si", 0.5, 0.8338, 0.5437], ["Si", 0.4998, 0.3335, 0.5432], ["Si", 0.6671, 0.667, 0.5435], ["Si", 0.833, 0.0001, 0.5437], ["Si", 0.6667, 0.1661, 0.5435], ["Si", 0.8339, 0.5001, 0.5432], ["Si", 0.9998, 0.8329, 0.544], ["Si", 0.9992, 0.3325, 0.5438], ["C", 0.1667, 0.5, 0.5298], ["C", 0.3333, 0.8333, 0.5298], ["C", 0.1667, 1.0, 0.5298], ["C", 0.3333, 0.3333, 0.5298], ["C", 0.5, 0.6667, 0.5298], ["C", 0.5, 0.1667, 0.5298], ["C", 0.6667, 0.5, 0.5298], ["C", 0.8333, 0.8333, 0.5298], ["C", 0.6667, 1.0, 0.5298], ["C", 0.8333, 0.3333, 0.5298], ["C", 0.0, 0.6667, 0.5298], ["C", 0.0, 0.1667, 0.5298], ["Si", 0.1667, 0.5, 0.4884], ["Si", 0.3333, 0.8333, 0.4884], ["Si", 0.1667, 1.0, 0.4884], ["Si", 0.3333, 0.3333, 0.4884], ["Si", 0.5, 0.6667, 0.4884], ["Si", 0.5, 0.1667, 0.4884], ["Si", 0.6667, 0.5, 0.4884], ["Si", 0.8333, 0.8333, 0.4884], ["Si", 0.6667, 1.0, 0.4884], ["Si", 0.8333, 0.3333, 0.4884], ["Si", 0.0, 0.6667, 0.4884], ["Si", 0.0, 0.1667, 0.4884], ["C", 0.1667, 0.6667, 0.4747], ["C", 0.3333, 0.0, 0.4747], ["C", 0.1667, 0.1667, 0.4747], ["C", 0.3333, 0.5, 0.4747], ["C", 0.5, 0.8333, 0.4747], ["C", 0.5, 0.3333, 0.4747], ["C", 0.6667, 0.6667, 0.4747], ["C", 0.8333, 0.0, 0.4747], ["C", 0.6667, 0.1667, 0.4747], ["C", 0.8333, 0.5, 0.4747], ["C", 0.0, 0.8333, 0.4747], ["C", 0.0, 0.3333, 0.4747], ["Si", 0.1667, 0.6667, 0.4334], ["Si", 0.3333, 0.0, 0.4334], ["Si", 0.1667, 0.1667, 0.4334], ["Si", 0.3333, 0.5, 0.4334], ["Si", 0.5, 0.8333, 0.4334], ["Si", 0.5, 0.3333, 0.4334], ["Si", 0.6667, 0.6667, 0.4334], ["Si", 0.8333, 0.0, 0.4334], ["Si", 0.6667, 0.1667, 0.4334], ["Si", 0.8333, 0.5, 0.4334], ["Si", 0.0, 0.8333, 0.4334], ["Si", 0.0, 0.3333, 0.4334], ["C", 1.0, 0.5, 0.4198], ["C", 0.1667, 0.8333, 0.4198], ["C", 0.0, 0.0, 0.4198], ["C", 0.1667, 0.3333, 0.4198], ["C", 0.3333, 0.6667, 0.4198], ["C", 0.3333, 0.1667, 0.4198], ["C", 0.5, 0.5, 0.4198], ["C", 0.6667, 0.8333, 0.4198], ["C", 0.5, 1.0, 0.4198], ["C", 0.6667, 0.3333, 0.4198], ["C", 0.8333, 0.6667, 0.4198], ["C", 0.8333, 0.1667, 0.4198], ["Si", 1.0, 0.5, 0.3785], ["Si", 0.1667, 0.8333, 0.3785], ["Si", 0.0, 0.0, 0.3785], ["Si", 0.1667, 0.3333, 0.3785], ["Si", 0.3333, 0.6667, 0.3785], ["Si", 0.3333, 0.1667, 0.3785], ["Si", 0.5, 0.5, 0.3785], ["Si", 0.6667, 0.8333, 0.3785], ["Si", 0.5, 1.0, 0.3785], ["Si", 0.6667, 0.3333, 0.3785], ["Si", 0.8333, 0.6667, 0.3785], ["Si", 0.8333, 0.1667, 0.3785], ["C", 0.1667, 0.6667, 0.3647], ["C", 0.3333, 0.0, 0.3647], ["C", 0.1667, 0.1667, 0.3647], ["C", 0.3333, 0.5, 0.3647], ["C", 0.5, 0.8333, 0.3647], ["C", 0.5, 0.3333, 0.3647], ["C", 0.6667, 0.6667, 0.3647], ["C", 0.8333, 0.0, 0.3647], ["C", 0.6667, 0.1667, 0.3647], ["C", 0.8333, 0.5, 0.3647], ["C", 0.0, 0.8333, 0.3647], ["C", 0.0, 0.3333, 0.3647], ["H", 0.1667, 0.6667, 0.3413], ["H", 0.3333, 0.0, 0.3413], ["H", 0.1667, 0.1667, 0.3413], ["H", 0.3333, 0.5, 0.3413], ["H", 0.5, 0.8333, 0.3413], ["H", 0.5, 0.3333, 0.3413], ["H", 0.6667, 0.6667, 0.3413], ["H", 0.8333, 0.0, 0.3413], ["H", 0.6667, 0.1667, 0.3413], ["H", 0.8333, 0.5, 0.3413], ["H", 0.0, 0.8333, 0.3413], ["H", 0.0, 0.3333, 0.3413], ["Si", 0.0039, 0.5, 0.0013], ["Si", 0.1646, 0.8305, 0.9988], ["Si", 0.0008, 0.9979, 0.9996], ["Si", 0.1617, 0.3317, 0.0009], ["Si", 0.333, 0.6646, 0.9985], ["Si", 0.3326, 0.1737, 0.0009], ["Si", 0.5034, 0.4997, 0.0008], ["Si", 0.6675, 0.8321, 0.999], ["Si", 0.5012, 0.0006, 0.9969], ["Si", 0.672, 0.3333, 0.9993], ["Si", 0.8327, 0.6631, 0.0029], ["Si", 0.8366, 0.1654, 0.9996], ["C", 0.1705, 0.6685, 0.0137], ["C", 0.3327, 0.0015, 0.0114], ["C", 0.1647, 0.1668, 0.0143], ["C", 0.3339, 0.4987, 0.0128], ["C", 0.4997, 0.8327, 0.0118], ["C", 0.5041, 0.3343, 0.0137], ["C", 0.6665, 0.6669, 0.0143], ["C", 0.8337, 0.9978, 0.0131], ["C", 0.6676, 0.1644, 0.0129], ["C", 0.8357, 0.4981, 0.0146], ["C", 0.0009, 0.8319, 0.0138], ["C", 0.9984, 0.332, 0.0148], ["Si", 0.1678, 0.6675, 0.0548], ["Si", 0.3332, 0.0, 0.054], ["Si", 0.1658, 0.1665, 0.0551], ["Si", 0.3334, 0.4999, 0.0546], ["Si", 0.4998, 0.8334, 0.054], ["Si", 0.501, 0.3334, 0.055], ["Si", 0.6662, 0.667, 0.0553], ["Si", 0.8331, 0.9995, 0.0545], ["Si", 0.6667, 0.1659, 0.0543], ["Si", 0.8337, 0.4989, 0.0553], ["Si", 0.0007, 0.8334, 0.055], ["Si", 0.9991, 0.3327, 0.0553], ["C", 0.1667, 0.5, 0.0686], ["C", 0.3333, 0.8333, 0.0686], ["C", 0.1667, 1.0, 0.0686], ["C", 0.3333, 0.3333, 0.0686], ["C", 0.5, 0.6667, 0.0686], ["C", 0.5, 0.1667, 0.0686], ["C", 0.6667, 0.5, 0.0686], ["C", 0.8333, 0.8333, 0.0686], ["C", 0.6667, 1.0, 0.0686], ["C", 0.8333, 0.3333, 0.0686], ["C", 0.0, 0.6667, 0.0686], ["C", 0.0, 0.1667, 0.0686], ["Si", 0.1667, 0.5, 0.11], ["Si", 0.3333, 0.8333, 0.11], ["Si", 0.1667, 1.0, 0.11], ["Si", 0.3333, 0.3333, 0.11], ["Si", 0.5, 0.6667, 0.11], ["Si", 0.5, 0.1667, 0.11], ["Si", 0.6667, 0.5, 0.11], ["Si", 0.8333, 0.8333, 0.11], ["Si", 0.6667, 1.0, 0.11], ["Si", 0.8333, 0.3333, 0.11], ["Si", 0.0, 0.6667, 0.11], ["Si", 0.0, 0.1667, 0.11], ["C", 0.1667, 0.6667, 0.1237], ["C", 0.3333, 0.0, 0.1237], ["C", 0.1667, 0.1667, 0.1237], ["C", 0.3333, 0.5, 0.1237], ["C", 0.5, 0.8333, 0.1237], ["C", 0.5, 0.3333, 0.1237], ["C", 0.6667, 0.6667, 0.1237], ["C", 0.8333, 0.0, 0.1237], ["C", 0.6667, 0.1667, 0.1237], ["C", 0.8333, 0.5, 0.1237], ["C", 0.0, 0.8333, 0.1237], ["C", 0.0, 0.3333, 0.1237], ["Si", 0.1667, 0.6667, 0.165], ["Si", 0.3333, 0.0, 0.165], ["Si", 0.1667, 0.1667, 0.165], ["Si", 0.3333, 0.5, 0.165], ["Si", 0.5, 0.8333, 0.165], ["Si", 0.5, 0.3333, 0.165], ["Si", 0.6667, 0.6667, 0.165], ["Si", 0.8333, 0.0, 0.165], ["Si", 0.6667, 0.1667, 0.165], ["Si", 0.8333, 0.5, 0.165], ["Si", 0.0, 0.8333, 0.165], ["Si", 0.0, 0.3333, 0.165], ["C", 1.0, 0.5, 0.1786], ["C", 0.1667, 0.8333, 0.1786], ["C", 0.0, 0.0, 0.1786], ["C", 0.1667, 0.3333, 0.1786], ["C", 0.3333, 0.6667, 0.1786], ["C", 0.3333, 0.1667, 0.1786], ["C", 0.5, 0.5, 0.1786], ["C", 0.6667, 0.8333, 0.1786], ["C", 0.5, 1.0, 0.1786], ["C", 0.6667, 0.3333, 0.1786], ["C", 0.8333, 0.6667, 0.1786], ["C", 0.8333, 0.1667, 0.1786], ["Si", 1.0, 0.5, 0.2199], ["Si", 0.1667, 0.8333, 0.2199], ["Si", 0.0, 0.0, 0.2199], ["Si", 0.1667, 0.3333, 0.2199], ["Si", 0.3333, 0.6667, 0.2199], ["Si", 0.3333, 0.1667, 0.2199], ["Si", 0.5, 0.5, 0.2199], ["Si", 0.6667, 0.8333, 0.2199], ["Si", 0.5, 1.0, 0.2199], ["Si", 0.6667, 0.3333, 0.2199], ["Si", 0.8333, 0.6667, 0.2199], ["Si", 0.8333, 0.1667, 0.2199], ["C", 0.1667, 0.6667, 0.2337], ["C", 0.3333, 0.0, 0.2337], ["C", 0.1667, 0.1667, 0.2337], ["C", 0.3333, 0.5, 0.2337], ["C", 0.5, 0.8333, 0.2337], ["C", 0.5, 0.3333, 0.2337], ["C", 0.6667, 0.6667, 0.2337], ["C", 0.8333, 0.0, 0.2337], ["C", 0.6667, 0.1667, 0.2337], ["C", 0.8333, 0.5, 0.2337], ["C", 0.0, 0.8333, 0.2337], ["C", 0.0, 0.3333, 0.2337], ["H", 0.1667, 0.6667, 0.2571], ["H", 0.3333, 0.0, 0.2571], ["H", 0.1667, 0.1667, 0.2571], ["H", 0.3333, 0.5, 0.2571], ["H", 0.5, 0.8333, 0.2571], ["H", 0.5, 0.3333, 0.2571], ["H", 0.6667, 0.6667, 0.2571], ["H", 0.8333, 0.0, 0.2571], ["H", 0.6667, 0.1667, 0.2571], ["H", 0.8333, 0.5, 0.2571], ["H", 0.0, 0.8333, 0.2571], ["H", 0.0, 0.3333, 0.2571], ["Ga", 0.4909, 0.9751, 0.7122], ["Y", 0.8657, 0.5497, 0.7818], ["O", 0.7574, 0.4359, 0.875], ["N", 0.6796, 0.3543, 0.8142], ["O", 0.4954, 0.5081, 0.6347], ["O", 0.0076, 0.9995, 0.9644], ["O", 0.5204, 0.5048, 0.9642], ["O", 0.1837, 0.3514, 0.6348], ["O", 0.1441, 0.3309, 0.9654], ["O", 0.0676, 0.88, 0.7021], ["O", 0.327, 0.1969, 0.9651], ["Ga", 0.1748, 0.4953, 0.9399], ["O", 0.1516, 0.0178, 0.7543], ["Y", 0.1341, 0.0724, 0.7999], ["O", 0.1733, 0.2891, 0.7394], ["O", 0.6623, 0.8159, 0.9627], ["Y", 0.3834, 0.2813, 0.7368], ["O", 0.8171, 0.1536, 0.6356], ["O", 0.2137, 0.7665, 0.7526], ["O", 0.5701, 0.6541, 0.9128], ["O", 0.0184, 0.4763, 0.913], ["O", 0.609, 0.8277, 0.808], ["Ga", 0.3471, 0.3416, 0.6507], ["O", 0.4187, 0.0862, 0.7278], ["O", 0.8437, 0.7212, 0.9159], ["Y", 0.0519, 0.3612, 0.7674], ["O", 0.2724, 0.4017, 0.9197], ["Ga", 0.684, 0.1728, 0.9475], ["Y", 0.0831, 0.6861, 0.7124], ["N", 0.9362, 0.3188, 0.8534], ["Y", 0.726, 0.9748, 0.7674], ["Y", 0.1439, 0.0266, 0.6668], ["Ga", 0.1178, 0.3526, 0.839], ["O", 0.1775, 0.8476, 0.6361], ["O", 0.6665, 0.6112, 0.786], ["Ga", 0.8075, 0.2772, 0.8192], ["O", 0.2751, 0.542, 0.8351], ["O", 0.5697, 0.8137, 0.8735], ["Ga", 0.1351, 0.3013, 0.7009], ["Y", 0.5555, 0.2048, 0.8802], ["N", 0.1728, 0.4937, 0.6944], ["N", 0.506, 0.0055, 0.9589], ["O", 0.0152, 0.1235, 0.6855], ["O", 0.2056, 0.2924, 0.8658], ["O", 0.0487, 0.7533, 0.8037], ["O", 0.8786, 0.0408, 0.8942], ["Ga", 0.2183, 0.1283, 0.8695], ["O", 0.0041, 0.479, 0.8022], ["O", 0.3244, 0.8251, 0.6921], ["O", 0.5203, 0.88, 0.7426], ["O", 0.6691, 0.0951, 0.8468], ["Y", 0.2208, 0.6907, 0.8021], ["O", 0.9833, 0.9849, 0.6347], ["Ga", 0.7596, 0.7769, 0.8095], ["O", 0.3261, 0.1764, 0.6337], ["Y", 0.7891, 0.9553, 0.678], ["Y", 0.7688, 0.8067, 0.8833], ["O", 0.6745, 0.3335, 0.6325], ["O", 0.3889, 0.1716, 0.8477], ["Y", 0.4937, 0.8187, 0.9277], ["Y", 0.3805, 0.6528, 0.7263], ["O", 0.3813, 0.2845, 0.7861], ["O", 0.6851, 0.3325, 0.9637], ["O", 0.875, 0.7018, 0.7445], ["Ga", 0.6726, 0.5975, 0.7446], ["O", 0.1564, 0.8243, 0.9622], ["Y", 0.4128, 0.498, 0.7998], ["O", 0.2998, 0.6617, 0.9021], ["O", 0.5583, 0.7219, 0.69], ["O", 0.8955, 0.9372, 0.7895], ["N", 0.8106, 0.7055, 0.8424], ["O", 0.6458, 0.4106, 0.738], ["O", 0.0215, 0.5094, 0.966], ["O", 0.2787, 0.5629, 0.7722], ["O", 0.0872, 0.9793, 0.8451], ["O", 0.7061, 0.1676, 0.9074], ["Ga", 0.6899, 0.6705, 0.9441], ["O", 0.8259, 0.6421, 0.6342], ["Ga", 0.3996, 0.3572, 0.9389], ["Y", 0.3877, 0.5302, 0.8783], ["O", 0.8405, 0.1637, 0.9634], ["Ga", 0.5513, 0.8953, 0.8402], ["Ga", 0.8147, 0.1511, 0.8772], ["O", 0.3278, 0.6559, 0.9618], ["Ga", 0.9509, 0.4771, 0.8761], ["N", 0.4983, 0.0141, 0.6362], ["Ga", 0.824, 0.4899, 0.6545], ["Ga", 0.2946, 0.9621, 0.7571], ["Ga", 0.7886, 0.4148, 0.7149], ["Ga", 0.3451, 0.8497, 0.652], ["O", 0.356, 0.8334, 0.8392], ["O", 0.3087, 0.2812, 0.6878], ["O", 0.8769, 0.5791, 0.6903], ["Ga", 0.6636, 0.1589, 0.6555], ["O", 0.8217, 0.6478, 0.9676], ["O", 0.48, 0.5292, 0.7406], ["Y", 0.9755, 0.6432, 0.9361], ["O", 0.821, 0.1908, 0.7846], ["O", 0.9979, 0.4976, 0.6351], ["O", 0.6488, 0.0395, 0.6888], ["Y", 0.0383, 0.1461, 0.9314], ["Ga", 0.1605, 0.5054, 0.6545], ["Ga", 0.6886, 0.4976, 0.8428], ["O", 0.5156, 0.4972, 0.8436], ["O", 0.7508, 0.3153, 0.681], ["Ga", 0.5053, 0.6805, 0.653], ["O", 0.8237, 0.9327, 0.7278], ["N", 0.3313, 0.6694, 0.6369], ["Ga", 0.4763, 0.2113, 0.8094], ["O", 0.0747, 0.6876, 0.8686], ["O", 0.1272, 0.2734, 0.8039], ["O", 0.9386, 0.4674, 0.7417], ["O", 0.4601, 0.2671, 0.9133], ["O", 0.6649, 0.8283, 0.6344], ["Ga", 0.2808, 0.7843, 0.8763], ["Y", 0.3086, 0.0231, 0.9361], ["Ga", 0.975, 0.9018, 0.735], ["O", 0.3655, 0.025, 0.7938], ["O", 0.3861, 0.9528, 0.8981], ["O", 0.1648, 0.0622, 0.907], ["Ga", 0.0126, 0.7817, 0.8415]]}, "definitions": "The barrier for holes is the channel's valence edge less the insulator's, and that for electrons is the insulator's conduction edge less the channel's. By our own rule, the glass's valence edge passes over one filled level for every 20 anions, which in oxides usually puts it 0.2 to 0.7 eV under the highest, and with nitrogen can put it further. Its conduction edge passes over up to as many empty levels that are spread over fewer than ten atoms.", "run_times": ["r²SCAN and HSE06 on the channel's crystal (8 atoms): 8 s on 16 vCPUs (Intel Xeon).", "melt, quench and vibrations of the glass with PET-MAD, 6 runs (114 atoms): 1,025 to 2,283 s each on 4 vCPUs (AMD EPYC, Intel Xeon).", "r²SCAN relaxation of the glass in the DFT code, 6 runs (114 atoms): 193 to 865 s each on 16 vCPUs (AMD EPYC, Intel Xeon).", "levels of the glass in the DFT code, once with HSE06 and twice with dielectric-dependent PBE0, 6 runs (114 atoms): 347 to 786 s each on 16 vCPUs (AMD EPYC).", "melt and quench of the insulator on the channel with PET-MAD, 10 runs (289 atoms): 1,306 to 3,503 s each on 16 vCPUs (AMD EPYC).", "r²SCAN relaxation of the stack in the DFT code, 10 runs (385 atoms): 258 to 488 s each on 16 vCPUs (AMD EPYC, Intel Xeon)."]}